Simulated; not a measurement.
{"formula": "FeCo6Al5", "space_group": "Cmmm", "property": "vacancy", "of": {"defect": "Al vacancy", "site": ["Al", "4i", 0, 0.3335, 0], "ends_as": "Co on Al's site beside a vacancy of Co", "charge": 0}, "method": {"name": "r²SCAN supercell, relaxed in a fixed cell", "program": "dft", "known_error": "In 25 pure metals the vacancy's energy was 0.3 eV from the measured one on average and up to 1.1 eV off; no alloy or metallic compound was checked, and of magnetic compounds only two oxides, whose O vacancies were 0.3 and 0.9 eV too high."}, "notes": ["It is in an antiferromagnetic supercell of 72 atoms that repeats every 8.6 Å.", "In the compound the chemical potential of Al is at most its element's, and wherever it is lower, the vacancy costs less by as much.", "An element's sites are numbered in the order in which the structure lists them.", "The remaining notes are on the crystal's structure and ground state.", "r²SCAN puts the magnetic metals Cr, Fe and Co too low in energy beside many of their compounds, so one that has been made can seem unstable, most of all where that element is among its competing phases.", "r²SCAN can give a metal moments that are too large, or that the real one lacks, and can choose the wrong order."], "values": {"formation_energy_with_its_atom_put_in_its_element_eV": 2.68, "the_same_with_no_atom_moved_eV": 4.2, "element_as": "fcc Al (space group Fm-3m)", "change_of_net_moment_muB": 3.5}, "structure": {"cell": {"a": 4.038, "b": 12.133, "c": 5.589}, "sites": [["Fe", "2a", 0, 0, 0], ["Co", "4l", 0, 0.5, 0.2484], ["Co", "8n", 0, 0.1655, 0.2492], ["Al", "2d", 0, 0, 0.5], ["Al", "4i", 0, 0.3335, 0], ["Al", "4j", 0, 0.3322, 0.5]], "relaxed_in": "r²SCAN", "starting_structure": "a calculated one from the Alexandria database"}, "ground_state": {"method": "r²SCAN", "program": "dft", "energy_above_hull_meV_per_atom": 31, "magnetic_order": "antiferromagnetic"}, "notes_on_the_results": {"notes": ["Of the sites that DFT relaxed, the cheapest is Al2.", "Relaxing moves the nearest atoms: 8 Co by 0.04 to 2.41 Å inwards; 4 Al by under 0.01 Å on average; 2 Fe by 0.01 Å inwards. One Co atom moves into the empty site and leaves its own, so the defect is an antisite beside a vacancy of Co. The distances that shorten by 0.4 Å or more, to under 3.6 Å, are 2 Co–Co from 2.85 to 2.40 Å, 3 Co–Co from 4.01 to 2.43 Å, 1 Co–Co from 4.92 to 2.45 Å and 3 Al–Co from 4.70 to 2.87 Å.", "A learned potential (PET-OMat) gave DFT its first guesses. It also pushed the atoms around this vacancy to look for other minima, and the lowest that it reached in that way led DFT to the form that counts. Such a search can miss a still lower one. Also relaxed: Al3 from a pushed guess, 0.36 eV higher (its largest move is Co's 2.38 Å and its shortest new contact is Co–Co at 2.39 Å); Al1 from a pushed guess, 0.59 eV higher (its largest move is Co's 2.38 Å and its shortest new contact is Co–Co at 2.38 Å); Al3 from its first guess, 1.25 eV higher (its largest move is Co's 0.04 Å); Al1 from its first guess, 1.34 eV higher; Al2 from its first guess, 1.43 eV higher. That comparison is only on the relaxation's coarser k-points."]}, "run_times": {"this_property": ["The learned potential PET-OMat, relaxations of a supercell with a vacancy (71 atoms, 3 defect positions): 37 s on 16 vCPUs (Intel Xeon).", "r²SCAN relaxation in a fixed cell, 7 runs (32 k-points, spin-polarised): from 2.0 min to 3.5 min (both of those: 71 atoms, 4 steps) on 16 vCPUs (AMD EPYC), summing to 18 min.", "r²SCAN single point, 2 runs (24 atoms, spin-polarised): 32 s (96 k-points) and 4.1 min (576 k-points) on 4 vCPUs.", "r²SCAN single point, 4 runs (71 atoms, spin-polarised): from 1.9 min (32 k-points) to 7.0 min (192 k-points) on 16 vCPUs (AMD EPYC), summing to 14 min.", "Together these used 9.0 vCPU-hours.", "Its runs, timed or not, include those on the perfect crystal, but not any shared ones behind its element's energy."]}}